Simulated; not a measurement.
{"series": "the step the O vacancy + H₂ → 2 H on its cations, at the O vacancy of amorphous In₃GaZn₂O₈ in a stack of amorphous Al₂O₃ on amorphous In₃GaZn₂O₈, by its depth at interface 1, amorphous In₃GaZn₂O₈ under amorphous Al₂O₃", "what_changes": "its depth, and with it the local bonds and strain, which differ from site to site", "about": "These values are gathered from the members' own records, and the series may have further members that aren't given here. A pair of members is compared in the methods that have both. The methods disagree on it if two put it in opposite orders, each by more than any stated margin, and it's otherwise too close to tell if one is within that margin. Signs are counted likewise. A percentage is null where the mean size is within the margin. Agreement between methods doesn't show that they're right.", "quantities": [{"quantity": "the barrier from the start, in eV", "methods_and_checks": ["Plane-wave PAW DFT, with waves that fade out about a cutoff of 510 eV and end at 561, the one k-point (¼, ¼, ¼) and 0.01 eV of Gaussian smearing. A learned potential proposed each route, and r²SCAN and HSE06 each relaxed its ends and its elastic band, unless a member's note says otherwise. The other hybrids are single points on HSE06's path, and the other functionals on r²SCAN's. Each member has its own lowest route, so the partner atoms can differ, as well as what the series changes. A route has a start and an end. Each is this route's own local minimum, with the reactants or the products side by side, and their lowest form can lie well under it. A site alone was relaxed once from the clean stack's structure, with no search for lower forms. Against 10 measured activation energies of H₂'s reaction with dangling bonds and of the H's loss, with zero-point terms, HSE06 was 0.35 eV off on average (16% of their size). That missed our marks, but beat predicting no change between like cases. The others' mean misses were: HISS 0.36 eV (17%), r²SCAN 0.39 eV (18%). At the Si and Ge of a channel, its barriers counted from H₂ in the gas were on average 0.33 eV too low (21%), and its energies to free an H atom 0.48 eV too high (18%). Some of the measured barriers count from H₂ dissolved in the oxide, which could move that first error by 0.1 eV (6%) either way. Those are all in Si, SiGe, SiC or SiO₂, and no other material's, passivant's or step's energy was checked."], "members": [{"member": "at a depth of 0.4 Å (O216, which was bonded to one Al, one Ga and one Zn)", "HSE06": 0.83, "HISS": 0.97, "RPBE": 0.68}, {"member": "at a depth of 1.3 Å (O117, which was bonded to two In and one Ga)", "note": "In HSE06 the program warned that an end may lie above its minimum, which would make the barrier from it too low.", "HSE06": 0.62, "HISS": 0.68, "r²SCAN": 0.61, "r²SCAN+rVV10": 0.63, "RPBE": 0.67}, {"member": "at a depth of 2.6 Å (O74, which was bonded to three In and one Zn)", "note": "In r²SCAN another route's start, with the reactants placed otherwise, lies 0.25 eV under this one's, so the barrier from there is that much higher. The two paths differ in whether In10–O132, In6–O132, In10–H271 and In3–H271 change, so some of the functionals' spread may come from that.", "HSE06": 0.16, "HISS": 0.18, "r²SCAN": 0.15, "r²SCAN+rVV10": 0.15, "RPBE": 0.22}]}, {"quantity": "the reverse barrier, in eV", "methods_and_checks": ["Plane-wave PAW DFT, with waves that fade out about a cutoff of 510 eV and end at 561, the one k-point (¼, ¼, ¼) and 0.01 eV of Gaussian smearing. A learned potential proposed each route, and r²SCAN and HSE06 each relaxed its ends and its elastic band, unless a member's note says otherwise. The other hybrids are single points on HSE06's path, and the other functionals on r²SCAN's. Each member has its own lowest route, so the partner atoms can differ, as well as what the series changes. A route has a start and an end. Each is this route's own local minimum, with the reactants or the products side by side, and their lowest form can lie well under it. A site alone was relaxed once from the clean stack's structure, with no search for lower forms. Against 10 measured activation energies of H₂'s reaction with dangling bonds and of the H's loss, with zero-point terms, HSE06 was 0.35 eV off on average (16% of their size). That missed our marks, but beat predicting no change between like cases. The others' mean misses were: HISS 0.36 eV (17%), r²SCAN 0.39 eV (18%). At the Si and Ge of a channel, its barriers counted from H₂ in the gas were on average 0.33 eV too low (21%), and its energies to free an H atom 0.48 eV too high (18%). Some of the measured barriers count from H₂ dissolved in the oxide, which could move that first error by 0.1 eV (6%) either way. Those are all in Si, SiGe, SiC or SiO₂, and no other material's, passivant's or step's energy was checked."], "members": [{"member": "at a depth of 0.4 Å (O216, which was bonded to one Al, one Ga and one Zn)", "HSE06": 1.39, "HISS": 1.66, "r²SCAN": 1.29, "r²SCAN+rVV10": 1.26, "RPBE": 0.97}, {"member": "at a depth of 1.3 Å (O117, which was bonded to two In and one Ga)", "note": "In HSE06 the program warned that an end may lie above its minimum, which would make the barrier from it too low.", "HSE06": 1.42, "HISS": 1.67, "r²SCAN": 1.32, "r²SCAN+rVV10": 1.31, "RPBE": 1.03}, {"member": "at a depth of 2.6 Å (O74, which was bonded to three In and one Zn)", "note": "In r²SCAN another route's start, with the reactants placed otherwise, lies 0.25 eV under this one's, so the barrier from there is that much higher. The two paths differ in whether In10–O132, In6–O132, In10–H271 and In3–H271 change, so some of the functionals' spread may come from that.", "HSE06": 0.99, "HISS": 1.18, "r²SCAN": 0.91, "r²SCAN+rVV10": 0.89, "RPBE": 0.7}, {"member": "at a depth of 7.9 Å (O75, which was bonded to four In)", "note": "In HSE06 and r²SCAN the program warned that an end may lie above its minimum, which would make the barrier from it too low. In HSE06 an atom over 5 Å away moves by over 0.4 Å between the ends, so the energies may include a change in the stack itself. In HSE06 the path from the start has to climb at least 1.11 eV out of a well past the top, which is more than its barrier. So no rate is given that way. In HSE06 the path passes a well of at least 1.11 eV, so it is more than one step, and only one of its tops was climbed. In HSE06 the path dips at least 1.11 eV under its end on that side of the top, so the barrier from that dip is higher. In r²SCAN the path from the end has to climb at least 1.07 eV out of a well past the top, which is more than its barrier. So no rate is given that way. In r²SCAN the path passes a well of at least 1.07 eV, so it is more than one step, and only one of its tops was climbed. In r²SCAN the path dips at least 0.80 eV under its start on that side of the top, so the barrier from that dip is higher. The two paths differ in whether Ga11–O264, In38–O224, Zn44–O104, In21–O72, In36–O224, Zn44–O264 and O134–Al179 change, so some of the functionals' spread may come from that."}]}, {"quantity": "the reaction energy, in eV", "methods_and_checks": ["Plane-wave PAW DFT, with waves that fade out about a cutoff of 510 eV and end at 561, the one k-point (¼, ¼, ¼) and 0.01 eV of Gaussian smearing. A learned potential proposed each route, and r²SCAN and HSE06 each relaxed its ends and its elastic band, unless a member's note says otherwise. The other hybrids are single points on HSE06's path, and the other functionals on r²SCAN's. Each member has its own lowest route, so the partner atoms can differ, as well as what the series changes. A route has a start and an end. Each is this route's own local minimum, with the reactants or the products side by side, and their lowest form can lie well under it. A site alone was relaxed once from the clean stack's structure, with no search for lower forms. Against 10 measured activation energies of H₂'s reaction with dangling bonds and of the H's loss, with zero-point terms, HSE06 was 0.35 eV off on average (16% of their size). That missed our marks, but beat predicting no change between like cases. The others' mean misses were: HISS 0.36 eV (17%), r²SCAN 0.39 eV (18%). At the Si and Ge of a channel, its barriers counted from H₂ in the gas were on average 0.33 eV too low (21%), and its energies to free an H atom 0.48 eV too high (18%). Some of the measured barriers count from H₂ dissolved in the oxide, which could move that first error by 0.1 eV (6%) either way. Those are all in Si, SiGe, SiC or SiO₂, and no other material's, passivant's or step's energy was checked."], "members": [{"member": "at a depth of 0.4 Å (O216, which was bonded to one Al, one Ga and one Zn)", "HSE06": -0.55, "HISS": -0.69, "r²SCAN": -0.54, "r²SCAN+rVV10": -0.53, "RPBE": -0.29}, {"member": "at a depth of 1.3 Å (O117, which was bonded to two In and one Ga)", "note": "In HSE06 the program warned that an end may lie above its minimum, which would make the barrier from it too low.", "HSE06": -0.8, "HISS": -0.99, "r²SCAN": -0.71, "r²SCAN+rVV10": -0.68, "RPBE": -0.37}, {"member": "at a depth of 2.6 Å (O74, which was bonded to three In and one Zn)", "note": "In r²SCAN another route's start, with the reactants placed otherwise, lies 0.25 eV under this one's, so the barrier from there is that much higher. The two paths differ in whether In10–O132, In6–O132, In10–H271 and In3–H271 change, so some of the functionals' spread may come from that.", "HSE06": -0.83, "HISS": -0.99, "r²SCAN": -0.76, "RPBE": -0.48}]}, {"quantity": "the top's height over the separated reactants, with the site neutral, any molecule in the gas and any carrier at the band edge of amorphous In₃GaZn₂O₈, in eV", "methods_and_checks": ["Plane-wave PAW DFT, with waves that fade out about a cutoff of 510 eV and end at 561, the one k-point (¼, ¼, ¼) and 0.01 eV of Gaussian smearing. A learned potential proposed each route, and r²SCAN and HSE06 each relaxed its ends and its elastic band, unless a member's note says otherwise. The other hybrids are single points on HSE06's path, and the other functionals on r²SCAN's. Each member has its own lowest route, so the partner atoms can differ, as well as what the series changes. A route has a start and an end. Each is this route's own local minimum, with the reactants or the products side by side, and their lowest form can lie well under it. A site alone was relaxed once from the clean stack's structure, with no search for lower forms. Against 10 measured activation energies of H₂'s reaction with dangling bonds and of the H's loss, with zero-point terms, HSE06 was 0.35 eV off on average (16% of their size). That missed our marks, but beat predicting no change between like cases. The others' mean misses were: HISS 0.36 eV (17%), r²SCAN 0.39 eV (18%). At the Si and Ge of a channel, its barriers counted from H₂ in the gas were on average 0.33 eV too low (21%), and its energies to free an H atom 0.48 eV too high (18%). Some of the measured barriers count from H₂ dissolved in the oxide, which could move that first error by 0.1 eV (6%) either way. Those are all in Si, SiGe, SiC or SiO₂, and no other material's, passivant's or step's energy was checked."], "members": [{"member": "at a depth of 0.4 Å (O216, which was bonded to one Al, one Ga and one Zn)", "HSE06": 1.24, "HISS": 1.3, "r²SCAN": 1.06, "r²SCAN+rVV10": 0.93, "RPBE": 1.48}, {"member": "at a depth of 1.3 Å (O117, which was bonded to two In and one Ga)", "note": "In HSE06 the program warned that an end may lie above its minimum, which would make the barrier from it too low.", "HSE06": 0.97, "HISS": 0.96, "r²SCAN": 0.85, "r²SCAN+rVV10": 0.75, "RPBE": 1.36}, {"member": "at a depth of 2.6 Å (O74, which was bonded to three In and one Zn)", "note": "In r²SCAN another route's start, with the reactants placed otherwise, lies 0.25 eV under this one's, so the barrier from there is that much higher. The two paths differ in whether In10–O132, In6–O132, In10–H271 and In3–H271 change, so some of the functionals' spread may come from that.", "HSE06": 1.46, "HISS": 1.4, "r²SCAN": 1.39, "r²SCAN+rVV10": 1.3, "RPBE": 1.9}], "agreement": {"margin": 0.05, "all methods": {"on_each_member's_sign": {"agree": 3, "disagree": 0}, "on_each_pair's_order": {"agree": 3, "disagree": 0}}, "HISS against HSE06": {"on_each_member's_sign": {"agree": 3, "disagree": 0}, "on_each_pair's_order": {"agree": 3, "disagree": 0}, "mean_difference": -0.00333, "mean_absolute_difference_as_percent_of_the_mean_size": 3.5, "mean_absolute_difference_in_changes_between_members_as_percent_of_their_mean_size": 24.5}, "r²SCAN against HSE06": {"on_each_member's_sign": {"agree": 3, "disagree": 0}, "on_each_pair's_order": {"agree": 3, "disagree": 0}, "mean_difference": -0.123, "mean_absolute_difference_as_percent_of_the_mean_size": 10.1, "mean_absolute_difference_in_changes_between_members_as_percent_of_their_mean_size": 22.4}, "r²SCAN+rVV10 against HSE06": {"on_each_member's_sign": {"agree": 3, "disagree": 0}, "on_each_pair's_order": {"agree": 3, "disagree": 0}, "mean_difference": -0.23, "mean_absolute_difference_as_percent_of_the_mean_size": 18.8, "mean_absolute_difference_in_changes_between_members_as_percent_of_their_mean_size": 30.6}, "RPBE against HSE06": {"on_each_member's_sign": {"agree": 3, "disagree": 0}, "on_each_pair's_order": {"agree": 3, "disagree": 0}, "mean_difference": 0.357, "mean_absolute_difference_as_percent_of_the_mean_size": 29.2, "mean_absolute_difference_in_changes_between_members_as_percent_of_their_mean_size": 40.8}}}]}